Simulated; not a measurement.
{"formula": "FeBON", "space_group": "P4/nmm", "property": "phonon spectrum", "method": {"name": "harmonic phonons by finite displacements in r²SCAN", "program": "Our DFT code for the forces and phonopy 4.13 for the interpolation, with our own scripts for the force constants and sums", "known_error": "In our tests of r²SCAN, 11 of 136 crystals with a measured structure had an imaginary mode, and in 7 crystals whose lowest mode was at 20i to 73i cm⁻¹, VASP's lay within 9 cm⁻¹ of it."}, "notes": ["The force constants are from frozen waves at 7 distinct wavevectors, on a superlattice that is at least 9 Å across.", "The electrons are smeared by 0.15 eV, which weakens any anomaly that comes from the Fermi surface.", "The zone's boundary is listed only where a wave doubles the cell.", "The k-points can move a metal's low modes far: in our tests a denser mesh raised one by half in one metal, and made a large imaginary one real in another.", "The dispersion's lines are in the reciprocal axes of the conventional cell, and run from Γ up to the wave that doubles the primitive cell. A point with * is interpolated, which is least sure for the lowest branches, and can make a real mode imaginary. On a superlattice under 10 Å across, a low mode with * can be off by half or more, as one was in our test of HfVGe.", "A negative frequency is an imaginary one.", "Wavevectors q are in the reciprocal axes of the conventional cell.", "The remaining notes are on the crystal's structure and ground state.", "A non-collinear magnetic order, of which none was calculated, may be lower.", "r²SCAN can give a metal moments that are too large, or that the real one lacks, and can choose the wrong order."], "caution": "Some of these results are doubtful; see the notes after them.", "structure": {"origin_choice": 2, "cell": {"a": 3.235, "c": 6.351}, "sites": [["Fe", "2a", 0.75, 0.25, 0], ["B", "2c", 0.25, 0.25, 0.4012], ["O", "2b", 0.75, 0.25, 0.5], ["N", "2c", 0.25, 0.25, 0.1709]], "relaxed_in": "r²SCAN", "starting_structure": "a calculated one from the Open Quantum Materials Database"}, "values": {"has_imaginary_modes": true, "most_imaginary_frequency_cm-1": -621, "most_imaginary_at": "q = (1/4, 1/4, 1/4)", "highest_frequency_cm-1": 1168, "optical_frequencies_at_gamma_cm-1": [-590, -590, -499, -499, 134, 235, 235, 352, 352, 378, 413, 556, 556, 601, 601, 646, 740, 740, 788, 1089, 1168], "frequencies_at_zone_boundary_cm-1": {"Z": [-590, -590, -499, -499, 118, 118, 134, 171, 171, 191, 302, 367, 367, 414, 569, 569, 588, 588, 677, 740, 740, 778, 1143, 1144], "M": [-588, -588, -419, -419, 175, 175, 208, 208, 387, 387, 413, 413, 524, 524, 631, 631, 634, 634, 726, 726, 832, 832, 1085, 1085], "A": [-588, -588, -417, -417, 168, 168, 208, 208, 388, 388, 410, 410, 524, 524, 634, 634, 635, 635, 728, 728, 832, 832, 1084, 1084], "X": [-547, -547, 99, 99, 204, 204, 276, 276, 333, 333, 382, 382, 510, 510, 542, 542, 614, 614, 624, 624, 752, 752, 1105, 1105], "R": [-546, -546, 84, 84, 192, 192, 276, 276, 325, 325, 400, 400, 509, 509, 542, 542, 617, 617, 624, 624, 751, 751, 1105, 1105]}, "dispersion_cm-1": {"(ζ, 0, 0)": {"ζ = 0": [-590, -590, -499, -499, 0, 0, 0, 134, 235, 235, 352, 352, 378, 413, 556, 556, 601, 601, 646, 740, 740, 788, 1089, 1168], "ζ = 1/8*": [-573, -513, -508, -463, 68, 89, 100, 147, 245, 283, 338, 349, 395, 418, 553, 555, 600, 606, 647, 731, 734, 787, 1088, 1162], "ζ = 1/4*": [-541, -541, -364, -229, 129, 139, 171, 200, 264, 324, 338, 379, 410, 421, 545, 555, 599, 614, 661, 706, 711, 787, 1086, 1146], "ζ = 3/8*": [-557, -530, -215, 150, 173, 228, 229, 295, 314, 326, 368, 404, 431, 460, 532, 560, 602, 611, 665, 666, 704, 780, 1090, 1126], "ζ = 1/2": [-547, -547, 99, 99, 204, 204, 276, 276, 333, 333, 382, 382, 510, 510, 542, 542, 614, 614, 624, 624, 752, 752, 1105, 1105]}, "(ζ, ζ, 0)": {"ζ = 0": [-590, -590, -499, -499, 0, 0, 0, 134, 235, 235, 352, 352, 378, 413, 556, 556, 601, 601, 646, 740, 740, 788, 1089, 1168], "ζ = 1/8*": [-604, -483, -473, -350, -63, 95, 153, 180, 206, 325, 349, 356, 406, 423, 549, 556, 603, 608, 648, 722, 734, 783, 1087, 1157], "ζ = 1/4*": [-621, -451, -429, -202, 166, 168, 184, 297, 307, 320, 429, 441, 472, 524, 530, 558, 613, 632, 689, 691, 730, 763, 1084, 1144], "ζ = 7/24*": [-622, -460, -420, -255, 167, 177, 192, 301, 312, 326, 427, 448, 498, 525, 563, 587, 618, 640, 684, 725, 741, 754, 1084, 1138], "ζ = 3/8*": [-611, -521, -415, -348, 172, 179, 202, 253, 340, 366, 420, 445, 516, 522, 583, 626, 628, 670, 683, 736, 785, 794, 1084, 1117], "ζ = 1/2": [-588, -588, -419, -419, 175, 175, 208, 208, 387, 387, 413, 413, 524, 524, 631, 631, 634, 634, 726, 726, 832, 832, 1085, 1085]}, "(0, 0, ζ)": {"ζ = 0": [-590, -590, -499, -499, 0, 0, 0, 134, 235, 235, 352, 352, 378, 413, 556, 556, 601, 601, 646, 740, 740, 788, 1089, 1168], "ζ = 1/8*": [-590, -590, -499, -499, 36, 36, 60, 134, 228, 228, 355, 355, 370, 413, 557, 557, 599, 599, 650, 740, 740, 787, 1094, 1167], "ζ = 1/4*": [-590, -590, -499, -499, 70, 70, 117, 134, 209, 209, 348, 360, 360, 413, 561, 561, 596, 596, 661, 740, 740, 784, 1108, 1164], "ζ = 3/8*": [-590, -590, -499, -499, 101, 101, 134, 167, 186, 186, 319, 365, 365, 414, 566, 566, 591, 591, 672, 740, 740, 780, 1126, 1156], "ζ = 1/2": [-590, -590, -499, -499, 118, 118, 134, 171, 171, 191, 302, 367, 367, 414, 569, 569, 588, 588, 677, 740, 740, 778, 1143, 1144]}}, "density_of_states": {"bin_width_cm-1": 100, "percent_of_modes": [1, 10, 8, 11, 9, 12, 14, 10, 1, 0, 4, 5], "percent_imaginary": 15.9}, "mean_frequency_cm-1": null, "zero_point_energy_meV_per_atom": null, "vibrational_entropy_J_per_K_mol_atoms": null, "isochoric_heat_capacity_J_per_K_mol_atoms": null}, "ground_state": {"method": "r²SCAN", "program": "our DFT code", "energy_above_hull_meV_per_atom": 812, "magnetic_order": "antiferromagnetic"}, "notes_on_the_results": {"notes": ["The imaginary modes weren't calculated again with more k-points, although too few can make one where the bands are steep.", "There are imaginary modes at 7 of the 7 wavevectors that were calculated. The lowest calculated mode is 621i cm⁻¹ at q = (1/4, 1/4, 1/4). It has 59% of its kinetic energy on O and 41% on B, and moves the atoms mostly perpendicular to c. So in r²SCAN the crystal would distort at 0 K, but that functional can invent such a mode in a magnetic metal. In our test it gave a stable ferromagnet (hcp Co) a mode of about 250i cm⁻¹ in two codes, where PBEsol has a real one at 266 cm⁻¹. But 16% of the modes in its spectrum are imaginary, against 1% in that test.", "The sums over the modes don't count as values, since they need every mode to be real. With every imaginary mode, which is 15.9% of all, taken as a real one of the same size, the sums over the zone give a mean frequency of 513 cm⁻¹, a zero-point energy of 95.4 meV per atom, and at 298 K an entropy of 12.2 and a heat capacity of 15.5 J/(K·mol of atoms). The lowest gap in the spectrum runs from 832 to 1073 cm⁻¹.", "The forces are those of its calculated antiferromagnetic order at 0 K."]}, "run_times": {"this_property": ["Our DFT code, r²SCAN single point (8 atoms, 1,600 k-points, spin-polarised): 37 s on 4 vCPUs (AMD EPYC).", "Our DFT code, r²SCAN single point, 30 runs (spin-polarised): from 20 s (8 atoms, 1,600 k-points) to 3.7 min (32 atoms, 400 k-points) on 16 vCPUs (AMD EPYC), summing to 37 min.", "phonopy, phonon spectrum and thermal properties from given force constants (8 atoms): 2 s on 4 vCPUs (AMD EPYC).", "phonopy, phonon density of states from given force constants (8 atoms): 2 s on 4 vCPUs (AMD EPYC).", "phonopy, phonon dispersion from given force constants (8 atoms): 1 s on 4 vCPUs (AMD EPYC).", "Together these used 9.9 vCPU-hours."]}}